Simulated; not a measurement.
{"formula": "ZrZn3", "space_group": "Pmmn", "property": "Bader charges", "method": {"name": "r²SCAN, with Bader's analysis of the density", "program": "our DFT code", "known_error": "In our tests on over 100 crystals, our DFT code's and VASP's mean charges of an element differed by 0.01 e in the median, and by about 0.3 e at most, in perchlorates, where our DFT code's match a calculation with all the electrons."}, "notes": ["Sites are numbered by element in the order of the structure's list, and are given only where an element's atoms differ by 0.05 e or more.", "A Bader charge is not an oxidation state: in a salt it's usually smaller, and in an alloy it also counts how the atoms share the space.", "Our own script averages the atoms' charges, and gives any maximum of the density on a bond between two like atoms of a non-metal or metalloid to those atoms.", "Electrons between the atoms, as in an electride, count as an atom's unless the density has a maximum there."], "caution": "The crystal's structure or ground state is in some doubt; see the notes after the results.", "structure": {"origin_choice": 2, "cell": {"a": 4.095, "b": 5.525, "c": 5.732}, "sites": [["Zr", "2a", 0.25, 0.25, 0.097], ["Zn", "2b", 0.25, 0.75, 0.2488], ["Zn", "4e", 0.25, 0.5032, 0.638]], "relaxed_in": "r²SCAN", "starting_structure": "a calculated one from the Alexandria database"}, "values": {"mean_charges_e": {"Zr": 1.46, "Zn": -0.49}, "charges_of_unlike_sites_e": {"Zn1": -0.63, "Zn2": -0.41}, "mean_basin_volumes_Å3": {"Zr": 15.8, "Zn": 16.4}}, "ground_state": {"method": "r²SCAN", "program": "our DFT code", "energy_above_hull_meV_per_atom": 19, "magnetic_order": "none"}, "notes_on_the_results": {"notes": ["The remaining notes are on the crystal's structure and ground state.", "The crystal lies 19 meV per atom above another structure of this formula, one from the Materials Project in space group P6_3/mmc."]}, "run_times": {"this_property": ["Our DFT code, r²SCAN single point with Bader charges (8 atoms, 686 k-points): 40 s on 4 vCPUs (Intel Xeon)."]}}